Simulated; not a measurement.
{"material": "amorphous Sb₃₀As₆Se₆₄", "family": "selector and phase-change alloys", "design": {"base": "Se", "second": "As", "second_percent": 6, "third": "Sb", "third_percent": 30, "fourth": null, "fourth_percent": 0}, "nominal_atomic_percent": {"As": 6.0, "Sb": 30.0, "Se": 64.0}, "method": "One cell of this glass. A learned potential (a NEP) made a melt of about 100 atoms at 1400 K. The DFT code then cooled it on r²SCAN+rVV10's own forces, from 1200 to 300 K at 14 K/ps under 0.3 GPa, at Γ, with large-core PAW datasets, a cutoff of 300 eV, a smearing of 0.15 eV, steps of 10 fs and a loose convergence of the electrons. It then relaxed the atoms and the volume at 0 K, with its usual datasets. One cell's values scatter about the glass's. The load was chosen to bring six trial glasses near their measured densities when a learned potential cooled them. So fast a quench leaves more disorder than a real glass has, and the composition may really crystallise or unmix. The DFT code calculated the cells in r²SCAN+rVV10 at Γ, without spin. A cell counts as relaxed if no force is over 0.15 eV/Å. A learned potential proposes how the ions follow a strain or a field, and directions in which it slides are pinned. That can leave one cell's modulus a fifth too high. The moduli are Voigt's averages, an upper bound. Neighbours are counted within 0.4 Å of the sum of their covalent radii but not across four-membered rings, and their means are over the atoms. The mean bond length averages each kind of bond's median. The formation energy is from the elements' crystals, in the same build and at the same cutoff but on their own k-meshes, with no correction. The electrons' responses are plain r²SCAN's. ε∞ and the Born charges are by perturbation theory, on a shifted 2×2×2 mesh. The spectrum is the DFT code's, of independent electrons on a 2×2×2 mesh, with the empty bands raised by HSE06's shift. Tauc's line is fitted where α is 100,000 to 400,000 per cm. The index is at 1550 nm, from that spectrum alone. The index leaves out the defects' absorption, below the Tauc gap or under 0.25 eV in r²SCAN. From that cut up to the foot of the range of Tauc's fit, or to 0.2 eV above the cut if that is higher, ε₂ is capped by a curve of Tauc's form, (1 − cut/E)², which is scaled to meet the spectrum there, so that ε₂ falls to zero with no step. That shape is a choice. The cut, and the share of ε₂ that the cap keeps, are the whole glass's. A nearly gapless cell's index can be a fifth from the others'. In plain r²SCAN this cell's gap is 1.22 eV at Γ, but 1.13 eV on the spectrum's mesh, so a gap at Γ overstates its band gap.", "check_against_measurements": "None of these values has been checked against measurements.", "atoms_in_the_cell": {"As": 6, "Sb": 30, "Se": 64}, "density_g_per_cm3": 4.992, "youngs_modulus_gpa": null, "mean_coordination": 2.5, "mean_bond_length_angstrom": 2.585, "formation_energy_ev_per_atom": -0.135, "static_dielectric_constant": 21.557, "refractive_index": 3.086, "tauc_gap_ev": 1.558, "bulk_modulus_gpa": null, "shear_modulus_gpa": null, "electronic_dielectric_constant": 9.577, "hse06_gap_between_levels_at_gamma_ev": 1.605, "failures": [], "structure_relaxed_by_dft": {"cubic_cell_side_angstrom": 14.495, "positions_angstrom": {"As": [[10.295, 14.306, 3.871], [5.392, 1.953, 12.855], [6.843, 12.116, 8.625], [11.393, 13.785, 11.941], [3.752, 0.587, 5.156], [10.826, 14.036, 6.293]], "Sb": [[7.635, 9.164, 10.543], [2.102, 9.636, 2.332], [1.798, 4.92, 6.376], [10.047, 7.278, 6.997], [14.443, 11.631, 11.549], [11.949, 1.219, 9.062], [9.238, 6.116, 11.508], [1.613, 10.262, 6.398], [12.345, 10.285, 7.981], [0.332, 6.321, 1.644], [10.333, 3.285, 6.009], [12.191, 9.486, 3.581], [1.787, 14.259, 1.237], [7.014, 1.572, 5.203], [13.161, 7.373, 11.324], [5.0, 9.978, 0.156], [2.458, 8.392, 11.652], [5.596, 4.47, 1.261], [10.805, 2.704, 12.203], [7.921, 12.855, 12.929], [10.885, 7.821, 0.111], [4.655, 5.978, 9.757], [7.784, 12.071, 2.191], [0.261, 3.925, 9.819], [7.574, 5.447, 4.473], [3.351, 11.391, 9.769], [5.031, 8.583, 4.365], [12.631, 3.0, 1.878], [12.361, 13.843, 1.051], [3.756, 2.172, 9.281]], "Se": [[1.547, 13.174, 10.269], [2.048, 2.412, 1.257], [6.184, 9.783, 8.475], [12.227, 6.428, 1.877], [11.623, 5.502, 12.677], [12.083, 13.119, 9.689], [3.204, 1.001, 12.481], [4.651, 7.912, 13.063], [8.723, 11.597, 10.0], [0.856, 6.491, 12.506], [9.42, 0.518, 11.349], [9.753, 2.14, 3.577], [10.38, 11.919, 13.051], [13.564, 11.69, 3.119], [14.4, 14.153, 13.927], [0.332, 4.303, 3.42], [14.061, 11.804, 6.767], [4.422, 2.753, 4.466], [8.826, 4.086, 0.752], [13.472, 0.781, 2.954], [0.778, 7.943, 3.734], [11.413, 4.547, 8.552], [10.91, 10.875, 5.474], [8.398, 3.478, 12.995], [1.007, 2.757, 7.612], [10.131, 5.886, 4.554], [6.059, 2.423, 10.591], [7.642, 6.144, 0.988], [10.106, 8.175, 10.009], [10.423, 9.857, 1.748], [2.521, 3.682, 11.056], [1.802, 10.457, 13.069], [14.447, 9.619, 9.823], [9.115, 1.027, 7.179], [9.063, 9.436, 5.773], [0.121, 10.855, 1.156], [12.741, 1.002, 6.549], [1.398, 6.758, 8.201], [6.362, 8.8, 2.15], [7.925, 14.173, 0.737], [3.445, 11.899, 7.223], [5.447, 0.295, 6.865], [0.173, 3.252, 0.111], [5.277, 13.02, 10.298], [4.872, 0.015, 3.032], [12.577, 7.911, 6.871], [3.655, 13.697, 13.966], [4.967, 4.326, 13.283], [13.97, 1.599, 10.649], [8.182, 13.337, 4.509], [2.324, 11.396, 4.182], [4.136, 6.155, 3.975], [13.825, 5.272, 5.325], [4.52, 4.235, 7.82], [7.479, 10.365, 13.9], [6.736, 7.403, 5.967], [3.548, 7.744, 8.088], [7.783, 3.923, 6.629], [10.988, 1.551, 0.254], [7.113, 6.589, 9.371], [3.651, 6.16, 1.681], [5.221, 12.151, 2.78], [9.56, 4.026, 9.869], [12.661, 9.079, 13.214]]}}, "notes_on_the_results": {"why_null": "Values of youngs_modulus_gpa, bulk_modulus_gpa and shear_modulus_gpa that aren't known to be sound are left out."}, "run_times": ["melt and quench on a learned NEP in LAMMPS, and an anneal on PET-MAD-S 1.6, of which only 4 hot melts are used here, 6 runs (100 atoms): 776 to 1,261 s each on 4 vCPUs (AMD EPYC, Intel Xeon).", "r²SCAN+rVV10 dynamics in the DFT code, for one of a quench's four stages, 16 runs (100 atoms): 187 to 358 s each on one H100.", "r²SCAN+rVV10 relaxation, 4 runs (100 atoms): 85 to 556 s each on 8 vCPUs (AMD EPYC, Intel Xeon).", "r²SCAN optical spectrum and HSE06 levels in the DFT code, 4 runs (100 atoms): 130 to 392 s each on 16 vCPUs (AMD EPYC, Intel Xeon).", "r²SCAN+rVV10 elastic constants in the DFT code, with the ions' moves proposed by the learned potential PET-MAD-S 1.6, 4 runs (100 atoms): 285 to 546 s each on 16 vCPUs (Intel Xeon).", "r²SCAN response to a field in the DFT code, 4 runs (100 atoms): 22 to 30 s each on one H100.", "r²SCAN+rVV10 force constants in the DFT code, along moves proposed by the learned potential PET-MAD-S 1.6, 4 runs (100 atoms): 117 to 171 s each on 16 vCPUs (AMD EPYC)."]}